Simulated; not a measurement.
{"material": "amorphous Be₀.₉Si₀.₁O₁.₁ on GaN", "family": "amorphous insulators on GaN and silicon carbide", "design": {"channel": "GaN", "host": "Be", "guest": "Si", "share": 0.1, "nitrogen": 0}, "what": "one periodic stack of amorphous Be₀.₉Si₀.₁O₁.₁ and GaN(0001), with two interfaces", "formula": "Be66Ga120H18N120O89Si7", "method": "Quenched from the melt with the learned potential PET-MAD, and partly relaxed in r²SCAN with the channel's inner planes held. The barriers use this stack's line-up, HSE06 edges for the channel, and dielectric-dependent PBE0 edges for the vibrating glass. The channel is two mirrored halves, whose backs are capped with hydrogen and face each other across a gap.", "check_against_measurements": {"summary": "Barriers for holes were compared with 18 photoemission values from three groups, mostly of simple oxides on GaN. A change of insulator within one group's values was 0.63 eV off, against 1.03 eV for predicting no change, but among the metal oxides alone it was hardly better than predicting no change. Barriers for electrons failed the same check (1.6 eV off, no better than no change), and oxynitrides, the interface's own dipole and the other properties are unchecked.", "properties": {"barrier for holes": {"bar": "missed, with an error in a change of 0.63 eV, where 0.5 was allowed and predicting no change gives 1.03", "least_change_taken_as_resolved": "0.65 eV"}}, "failed": {"barrier for electrons": "an error in a change of 1.63 eV, against a bar of 0.50 and 1.60 for predicting no change"}}, "known_limit": "Against 12 measured cases on GaN and SiC, ten of this method's conduction edges were within about 0.8 eV, as often high as low. MgO's was about 3 eV too low, and that of an oxide of Al and Ti 1.5 eV too high. So a change in the barrier for electrons between insulators was no better than predicting none.", "caveats": ["By our own rule, a cell is partly crystallised if its cations' strongest Bragg peak is over half a perfect crystal's. Glassy ones have 0.15 to 0.4 of it, and some lie between.", "The hybrid's gaps of these glasses can miss those of real films by about 2 eV either way. Silica's is 9.9 eV against a measured 8.9 (Afanas'ev and Stesmans, 2000), and MgO's barriers on GaN are 2.3 eV for holes and 0.1 for electrons, against a measured 1.2 and 2.8 (Supardan and colleagues, 2019)."], "quench_ps": 13.8, "partly_crystallised": false, "strongest_bragg_peak_of_the_cations": 0.18, "barriers_ev": {"electrons": 2.956, "holes": 2.373}, "r2scan_gap_at_one_k_point_ev": 2.237, "largest_force_left_ev_angstrom": 0.114, "structure_from_learned_potential": {"lattice_angstrom": [[9.567, 5.524, 0.0], [-9.567, 5.524, 0.0], [0.0, 0.0, 45.36]], "sites_fractional": [["Ga", 0.996, 0.499, 0.6178], ["Ga", 0.1603, 0.8296, 0.6189], ["Ga", 0.0052, 0.9964, 0.6165], ["Ga", 0.1554, 0.3243, 0.6172], ["Ga", 0.3254, 0.6563, 0.6179], ["Ga", 0.3324, 0.1705, 0.6184], ["Ga", 0.4961, 0.4977, 0.6161], ["Ga", 0.6702, 0.8289, 0.6216], ["Ga", 0.4959, 0.999, 0.6208], ["Ga", 0.663, 0.3253, 0.6174], ["Ga", 0.8246, 0.6556, 0.6195], ["Ga", 0.8268, 0.1586, 0.6184], ["N", 0.1649, 0.6659, 0.604], ["N", 0.3273, 0.9987, 0.6056], ["N", 0.1656, 0.1669, 0.6027], ["N", 0.325, 0.4908, 0.603], ["N", 0.4991, 0.828, 0.6079], ["N", 0.5003, 0.332, 0.6036], ["N", 0.6647, 0.6653, 0.6046], ["N", 0.8332, 0.9931, 0.6051], ["N", 0.6636, 0.1603, 0.6037], ["N", 0.8294, 0.4949, 0.6044], ["N", 0.9905, 0.8219, 0.6042], ["N", 0.9911, 0.3295, 0.6039], ["Ga", 0.1666, 0.6669, 0.5612], ["Ga", 0.3327, 0.9999, 0.5621], ["Ga", 0.1671, 0.1673, 0.5605], ["Ga", 0.3319, 0.4986, 0.5607], ["Ga", 0.5006, 0.8331, 0.5627], ["Ga", 0.5, 0.3329, 0.5609], ["Ga", 0.6673, 0.6676, 0.5615], ["Ga", 0.833, 0.9987, 0.5617], ["Ga", 0.6665, 0.1658, 0.5612], ["Ga", 0.833, 0.4997, 0.5613], ["Ga", 0.9987, 0.8312, 0.5613], ["Ga", 0.9986, 0.3328, 0.5611], ["N", 0.0, 0.5, 0.5472], ["N", 0.1667, 0.8333, 0.5472], ["N", 0.0, 0.0, 0.5472], ["N", 0.1667, 0.3333, 0.5472], ["N", 0.3333, 0.6667, 0.5472], ["N", 0.3333, 0.1667, 0.5472], ["N", 0.5, 0.5, 0.5472], ["N", 0.6667, 0.8333, 0.5472], ["N", 0.5, 0.0, 0.5472], ["N", 0.6667, 0.3333, 0.5472], ["N", 0.8333, 0.6667, 0.5472], ["N", 0.8333, 0.1667, 0.5472], ["Ga", 0.0, 0.5, 0.504], ["Ga", 0.1667, 0.8333, 0.504], ["Ga", 0.0, 0.0, 0.504], ["Ga", 0.1667, 0.3333, 0.504], ["Ga", 0.3333, 0.6667, 0.504], ["Ga", 0.3333, 0.1667, 0.504], ["Ga", 0.5, 0.5, 0.504], ["Ga", 0.6667, 0.8333, 0.504], ["Ga", 0.5, 0.0, 0.504], ["Ga", 0.6667, 0.3333, 0.504], ["Ga", 0.8333, 0.6667, 0.504], ["Ga", 0.8333, 0.1667, 0.504], ["N", 0.1667, 0.6667, 0.4899], ["N", 0.3333, 1.0, 0.4899], ["N", 0.1667, 0.1667, 0.4899], ["N", 0.3333, 0.5, 0.4899], ["N", 0.5, 0.8333, 0.4899], ["N", 0.5, 0.3333, 0.4899], ["N", 0.6667, 0.6667, 0.4899], ["N", 0.8333, 1.0, 0.4899], ["N", 0.6667, 0.1667, 0.4899], ["N", 0.8333, 0.5, 0.4899], ["N", 0.0, 0.8333, 0.4899], ["N", 1.0, 0.3333, 0.4899], ["Ga", 0.1667, 0.6667, 0.4468], ["Ga", 0.3333, 1.0, 0.4468], ["Ga", 0.1667, 0.1667, 0.4468], ["Ga", 0.3333, 0.5, 0.4468], ["Ga", 0.5, 0.8333, 0.4468], ["Ga", 0.5, 0.3333, 0.4468], ["Ga", 0.6667, 0.6667, 0.4468], ["Ga", 0.8333, 1.0, 0.4468], ["Ga", 0.6667, 0.1667, 0.4468], ["Ga", 0.8333, 0.5, 0.4468], ["Ga", 0.0, 0.8333, 0.4468], ["Ga", 1.0, 0.3333, 0.4468], ["N", 0.0, 0.5, 0.4327], ["N", 0.1667, 0.8333, 0.4327], ["N", 0.0, 0.0, 0.4327], ["N", 0.1667, 0.3333, 0.4327], ["N", 0.3333, 0.6667, 0.4327], ["N", 0.3333, 0.1667, 0.4327], ["N", 0.5, 0.5, 0.4327], ["N", 0.6667, 0.8333, 0.4327], ["N", 0.5, 0.0, 0.4327], ["N", 0.6667, 0.3333, 0.4327], ["N", 0.8333, 0.6667, 0.4327], ["N", 0.8333, 0.1667, 0.4327], ["Ga", 0.0, 0.5, 0.3895], ["Ga", 0.1667, 0.8333, 0.3895], ["Ga", 0.0, 0.0, 0.3895], ["Ga", 0.1667, 0.3333, 0.3895], ["Ga", 0.3333, 0.6667, 0.3895], ["Ga", 0.3333, 0.1667, 0.3895], ["Ga", 0.5, 0.5, 0.3895], ["Ga", 0.6667, 0.8333, 0.3895], ["Ga", 0.5, 0.0, 0.3895], ["Ga", 0.6667, 0.3333, 0.3895], ["Ga", 0.8333, 0.6667, 0.3895], ["Ga", 0.8333, 0.1667, 0.3895], ["N", 0.1667, 0.6667, 0.3754], ["N", 0.3333, 1.0, 0.3754], ["N", 0.1667, 0.1667, 0.3754], ["N", 0.3333, 0.5, 0.3754], ["N", 0.5, 0.8333, 0.3754], ["N", 0.5, 0.3333, 0.3754], ["N", 0.6667, 0.6667, 0.3754], ["N", 0.8333, 1.0, 0.3754], ["N", 0.6667, 0.1667, 0.3754], ["N", 0.8333, 0.5, 0.3754], ["N", 0.0, 0.8333, 0.3754], ["N", 1.0, 0.3333, 0.3754], ["H", 0.3333, 1.0, 0.3529], ["H", 0.1667, 0.1667, 0.3529], ["H", 0.3333, 0.5, 0.3529], ["H", 0.5, 0.8333, 0.3529], ["H", 0.6667, 0.6667, 0.3529], ["H", 0.6667, 0.1667, 0.3529], ["H", 0.8333, 0.5, 0.3529], ["H", 0.0, 0.8333, 0.3529], ["H", 1.0, 0.3333, 0.3529], ["Ga", 0.0073, 0.5071, 0.0016], ["Ga", 0.167, 0.8344, 0.999], ["Ga", 0.0074, 0.0038, 0.9997], ["Ga", 0.1752, 0.338, 0.0], ["Ga", 0.3415, 0.6741, 0.9971], ["Ga", 0.338, 0.1706, 0.9993], ["Ga", 0.5086, 0.5055, 0.0016], ["Ga", 0.6788, 0.8474, 0.9982], ["Ga", 0.5023, 0.0065, 0.9967], ["Ga", 0.673, 0.3388, 0.0018], ["Ga", 0.8385, 0.6738, 0.0028], ["Ga", 0.8431, 0.1781, 0.0025], ["N", 0.1767, 0.6738, 0.0136], ["N", 0.3344, 0.0015, 0.0124], ["N", 0.172, 0.1694, 0.0141], ["N", 0.3411, 0.5086, 0.0132], ["N", 0.5074, 0.8417, 0.0116], ["N", 0.5027, 0.3329, 0.0151], ["N", 0.6724, 0.6792, 0.0147], ["N", 0.8433, 0.0089, 0.0141], ["N", 0.6684, 0.1683, 0.0142], ["N", 0.8399, 0.5065, 0.016], ["N", 0.0063, 0.8388, 0.0153], ["N", 0.0116, 0.342, 0.0151], ["Ga", 0.1687, 0.6682, 0.0568], ["Ga", 0.3336, 0.0001, 0.0562], ["Ga", 0.1673, 0.1666, 0.057], ["Ga", 0.3343, 0.5018, 0.0566], ["Ga", 0.5011, 0.8346, 0.0558], ["Ga", 0.4999, 0.3326, 0.0576], ["Ga", 0.6674, 0.669, 0.0574], ["Ga", 0.8346, 0.0003, 0.0571], ["Ga", 0.6658, 0.166, 0.0571], ["Ga", 0.8342, 0.5007, 0.0581], ["Ga", 0.0014, 0.8343, 0.0576], ["Ga", 0.002, 0.3346, 0.0577], ["N", 0.0, 0.5, 0.0714], ["N", 0.1667, 0.8333, 0.0714], ["N", 0.0, 0.0, 0.0714], ["N", 0.1667, 0.3333, 0.0714], ["N", 0.3333, 0.6667, 0.0714], ["N", 0.3333, 0.1667, 0.0714], ["N", 0.5, 0.5, 0.0714], ["N", 0.6667, 0.8333, 0.0714], ["N", 0.5, 0.0, 0.0714], ["N", 0.6667, 0.3333, 0.0714], ["N", 0.8333, 0.6667, 0.0714], ["N", 0.8333, 0.1667, 0.0714], ["Ga", 0.0, 0.5, 0.1145], ["Ga", 0.1667, 0.8333, 0.1145], ["Ga", 0.0, 0.0, 0.1145], ["Ga", 0.1667, 0.3333, 0.1145], ["Ga", 0.3333, 0.6667, 0.1145], ["Ga", 0.3333, 0.1667, 0.1145], ["Ga", 0.5, 0.5, 0.1145], ["Ga", 0.6667, 0.8333, 0.1145], ["Ga", 0.5, 0.0, 0.1145], ["Ga", 0.6667, 0.3333, 0.1145], ["Ga", 0.8333, 0.6667, 0.1145], ["Ga", 0.8333, 0.1667, 0.1145], ["N", 0.1667, 0.6667, 0.1286], ["N", 0.3333, 1.0, 0.1286], ["N", 0.1667, 0.1667, 0.1286], ["N", 0.3333, 0.5, 0.1286], ["N", 0.5, 0.8333, 0.1286], ["N", 0.5, 0.3333, 0.1286], ["N", 0.6667, 0.6667, 0.1286], ["N", 0.8333, 1.0, 0.1286], ["N", 0.6667, 0.1667, 0.1286], ["N", 0.8333, 0.5, 0.1286], ["N", 0.0, 0.8333, 0.1286], ["N", 1.0, 0.3333, 0.1286], ["Ga", 0.1667, 0.6667, 0.1718], ["Ga", 0.3333, 1.0, 0.1718], ["Ga", 0.1667, 0.1667, 0.1718], ["Ga", 0.3333, 0.5, 0.1718], ["Ga", 0.5, 0.8333, 0.1718], ["Ga", 0.5, 0.3333, 0.1718], ["Ga", 0.6667, 0.6667, 0.1718], ["Ga", 0.8333, 1.0, 0.1718], ["Ga", 0.6667, 0.1667, 0.1718], ["Ga", 0.8333, 0.5, 0.1718], ["Ga", 0.0, 0.8333, 0.1718], ["Ga", 1.0, 0.3333, 0.1718], ["N", 0.0, 0.5, 0.1859], ["N", 0.1667, 0.8333, 0.1859], ["N", 0.0, 0.0, 0.1859], ["N", 0.1667, 0.3333, 0.1859], ["N", 0.3333, 0.6667, 0.1859], ["N", 0.3333, 0.1667, 0.1859], ["N", 0.5, 0.5, 0.1859], ["N", 0.6667, 0.8333, 0.1859], ["N", 0.5, 0.0, 0.1859], ["N", 0.6667, 0.3333, 0.1859], ["N", 0.8333, 0.6667, 0.1859], ["N", 0.8333, 0.1667, 0.1859], ["Ga", 0.0, 0.5, 0.229], ["Ga", 0.1667, 0.8333, 0.229], ["Ga", 0.0, 0.0, 0.229], ["Ga", 0.1667, 0.3333, 0.229], ["Ga", 0.3333, 0.6667, 0.229], ["Ga", 0.3333, 0.1667, 0.229], ["Ga", 0.5, 0.5, 0.229], ["Ga", 0.6667, 0.8333, 0.229], ["Ga", 0.5, 0.0, 0.229], ["Ga", 0.6667, 0.3333, 0.229], ["Ga", 0.8333, 0.6667, 0.229], ["Ga", 0.8333, 0.1667, 0.229], ["N", 0.1667, 0.6667, 0.2431], ["N", 0.3333, 1.0, 0.2431], ["N", 0.1667, 0.1667, 0.2431], ["N", 0.3333, 0.5, 0.2431], ["N", 0.5, 0.8333, 0.2431], ["N", 0.5, 0.3333, 0.2431], ["N", 0.6667, 0.6667, 0.2431], ["N", 0.8333, 1.0, 0.2431], ["N", 0.6667, 0.1667, 0.2431], ["N", 0.8333, 0.5, 0.2431], ["N", 0.0, 0.8333, 0.2431], ["N", 1.0, 0.3333, 0.2431], ["H", 0.3333, 1.0, 0.2656], ["H", 0.1667, 0.1667, 0.2656], ["H", 0.3333, 0.5, 0.2656], ["H", 0.5, 0.8333, 0.2656], ["H", 0.6667, 0.6667, 0.2656], ["H", 0.6667, 0.1667, 0.2656], ["H", 0.8333, 0.5, 0.2656], ["H", 0.0, 0.8333, 0.2656], ["H", 1.0, 0.3333, 0.2656], ["O", 0.8029, 0.6587, 0.8739], ["O", 0.1861, 0.1231, 0.8583], ["O", 0.0981, 0.3095, 0.6581], ["Be", 0.3854, 0.5248, 0.7179], ["O", 0.1291, 0.6874, 0.9127], ["O", 0.8383, 0.679, 0.9619], ["O", 0.6792, 0.6741, 0.7099], ["Be", 0.3864, 0.3684, 0.6715], ["Be", 0.3615, 0.1423, 0.7754], ["Be", 0.0049, 0.992, 0.7147], ["O", 0.3865, 0.5025, 0.7498], ["O", 0.4464, 0.6688, 0.7009], ["O", 0.0611, 0.6363, 0.8196], ["Be", 0.4528, 0.8041, 0.7134], ["Be", 0.3282, 0.9945, 0.8753], ["Be", 0.529, 0.5018, 0.9317], ["O", 0.2932, 0.8179, 0.7914], ["O", 0.8505, 0.2053, 0.9623], ["Be", 0.6764, 0.9959, 0.7698], ["Si", 0.6971, 0.5639, 0.7306], ["O", 0.4834, 0.0228, 0.9566], ["Be", 0.6715, 0.0602, 0.7207], ["Be", 0.0987, 0.647, 0.9456], ["Be", 0.5162, 0.7093, 0.8282], ["Be", 0.6032, 0.169, 0.6739], ["Be", 0.8955, 0.6983, 0.7745], ["O", 0.5616, 0.4937, 0.965], ["Be", 0.0121, 0.9091, 0.7783], ["Be", 0.971, 0.1791, 0.6731], ["O", 0.0779, 0.6743, 0.7085], ["O", 0.5542, 0.6926, 0.7935], ["Be", 0.0742, 0.3687, 0.8736], ["O", 0.157, 0.1543, 0.9156], ["O", 0.8531, 0.2415, 0.7921], ["Be", 0.9794, 0.7306, 0.7169], ["O", 0.6193, 0.1176, 0.8245], ["O", 0.0217, 0.5134, 0.6594], ["Be", 0.7226, 0.5201, 0.8906], ["Be", 0.7885, 0.9881, 0.6782], ["Be", 0.7148, 0.7997, 0.8003], ["O", 0.2735, 0.9046, 0.8446], ["Si", 0.4229, 0.7109, 0.9255], ["Be", 0.1217, 0.5528, 0.8335], ["Be", 0.1327, 0.4701, 0.7789], ["O", 0.646, 0.3829, 0.8731], ["Be", 0.6251, 0.9722, 0.8305], ["Be", 0.3504, 0.845, 0.825], ["O", 0.3951, 0.3777, 0.9175], ["Be", 0.0801, 0.6606, 0.6745], ["Be", 0.3121, 0.4794, 0.8202], ["O", 0.6749, 0.4336, 0.7088], ["Be", 0.5589, 0.0318, 0.9265], ["O", 0.965, 0.127, 0.8301], ["Be", 0.1578, 0.8396, 0.9183], ["O", 0.0463, 0.9947, 0.7483], ["Be", 0.5439, 0.2399, 0.8856], ["O", 0.8639, 0.6327, 0.7383], ["O", 0.1743, 0.0456, 0.7026], ["O", 0.662, 0.3218, 0.6583], ["Be", 0.202, 0.2228, 0.8834], ["O", 0.8441, 0.7991, 0.7856], ["O", 0.1041, 0.517, 0.8661], ["Be", 0.4014, 0.0879, 0.9357], ["Be", 0.1301, 0.4631, 0.6623], ["O", 0.1277, 0.3405, 0.7643], ["Be", 0.7921, 0.7357, 0.6807], ["O", 0.3717, 0.1088, 0.8076], ["Be", 0.6799, 0.339, 0.9288], ["O", 0.6189, 0.5182, 0.7623], ["Be", 0.0772, 0.899, 0.6755], ["Be", 0.3845, 0.5558, 0.6732], ["Be", 0.1649, 0.6729, 0.7344], ["O", 0.3344, 0.1685, 0.9566], ["O", 0.4814, 0.8375, 0.8319], ["Be", 0.8518, 0.2447, 0.756], ["O", 0.7316, 0.9706, 0.7998], ["O", 0.2962, 0.2194, 0.7571], ["O", 0.6522, 0.1769, 0.7064], ["O", 0.7232, 0.0838, 0.916], ["O", 0.7175, 0.8282, 0.6655], ["O", 0.2105, 0.3281, 0.9611], ["O", 0.0582, 0.7909, 0.7729], ["Be", 0.5, 0.5551, 0.7774], ["O", 0.5346, 0.9768, 0.7633], ["Be", 0.7045, 0.4261, 0.8433], ["O", 0.3222, 0.0186, 0.7527], ["O", 0.2797, 0.5866, 0.6564], ["Si", 0.3704, 0.9058, 0.7614], ["O", 0.3169, 0.6133, 0.8993], ["Si", 0.2781, 0.3515, 0.7666], ["O", 0.0784, 0.0108, 0.6535], ["Be", 0.0608, 0.0062, 0.9281], ["O", 0.328, 0.7882, 0.7339], ["O", 0.684, 0.7625, 0.8387], ["Si", 0.0452, 0.0375, 0.8399], ["Be", 0.4767, 0.1222, 0.8314], ["O", 0.5084, 0.0331, 0.6591], ["O", 0.32, 0.4139, 0.6951], ["O", 0.7151, 0.9052, 0.9574], ["O", 0.2059, 0.3589, 0.8753], ["O", 0.3378, 0.6925, 0.9559], ["O", 0.2956, 0.9757, 0.9094], ["O", 0.5106, 0.8726, 0.9118], ["O", 0.1247, 0.8007, 0.659], ["O", 0.1842, 0.4948, 0.8111], ["O", 0.8257, 0.3562, 0.9175], ["Be", 0.6686, 0.9476, 0.8956], ["O", 0.7274, 0.3797, 0.963], ["Be", 0.828, 0.2359, 0.9035], ["Si", 0.2786, 0.2666, 0.9391], ["O", 0.9285, 0.2426, 0.8792], ["Be", 0.7747, 0.0632, 0.9472], ["Be", 0.2009, 0.1185, 0.6732], ["Be", 0.7229, 0.3213, 0.7199], ["Be", 0.7066, 0.461, 0.6737], ["Be", 0.9218, 0.5143, 0.7562], ["O", 0.3649, 0.4117, 0.7975], ["Be", 0.9771, 0.8079, 0.9508], ["Be", 0.177, 0.6147, 0.8921], ["O", 0.6884, 0.5268, 0.8232], ["Be", 0.8988, 0.8085, 0.8879], ["O", 0.9283, 0.9207, 0.8616], ["O", 0.4532, 0.1307, 0.8641], ["O", 0.5405, 0.6613, 0.9289], ["Be", 0.2371, 0.9946, 0.8225], ["O", 0.1184, 0.794, 0.9585], ["O", 0.9446, 0.8228, 0.6966], ["Be", 0.9091, 0.536, 0.8154], ["Si", 0.7275, 0.2612, 0.8073], ["O", 0.7857, 0.613, 0.6604], ["Be", 0.7239, 0.6496, 0.8441], ["Be", 0.8682, 0.1116, 0.8037], ["O", 0.8466, 0.3681, 0.7413], ["O", 0.6125, 0.9096, 0.7072], ["O", 0.4049, 0.5704, 0.8454], ["O", 0.7788, 0.0952, 0.7459], ["O", 0.8162, 0.3882, 0.8313], ["Be", 0.872, 0.1241, 0.8583], ["O", 0.823, 0.1214, 0.6584], ["O", 0.0108, 0.9671, 0.9599], ["Be", 0.8704, 0.3653, 0.9506], ["O", 0.0924, 0.5754, 0.7619], ["Be", 0.3259, 0.5147, 0.8743], ["O", 0.6727, 0.4905, 0.9216], ["Be", 0.2039, 0.0638, 0.7378], ["Be", 0.7621, 0.8722, 0.8636], ["Be", 0.1247, 0.7176, 0.7896], ["O", 0.853, 0.5409, 0.7848], ["Be", 0.6846, 0.8006, 0.9308], ["O", 0.9304, 0.0607, 0.6963], ["Be", 0.6837, 0.4683, 0.7898], ["O", 0.0933, 0.9837, 0.8114], ["O", 0.4842, 0.5097, 0.6561], ["Be", 0.715, 0.526, 0.9546], ["O", 0.3345, 0.2252, 0.6578], ["O", 0.5471, 0.1923, 0.9175], ["Be", 0.614, 0.7686, 0.6969], ["O", 0.6331, 0.3046, 0.7885], ["O", 0.0116, 0.5034, 0.9609], ["O", 0.749, 0.8572, 0.9], ["O", 0.0104, 0.8555, 0.9141], ["O", 0.7223, 0.9966, 0.8605]]}, "structure_after_r2scan": {"lattice_angstrom": [[9.567, 5.524, 0.0], [-9.567, 5.524, 0.0], [0.0, 0.0, 45.36]], "sites_fractional": [["Ga", 0.9971, 0.4991, 0.6179], ["Ga", 0.1612, 0.8293, 0.6191], ["Ga", 0.007, 0.9965, 0.6166], ["Ga", 0.1567, 0.3249, 0.6171], ["Ga", 0.3271, 0.6568, 0.6181], ["Ga", 0.3336, 0.1706, 0.6183], ["Ga", 0.4966, 0.4976, 0.6162], ["Ga", 0.6714, 0.8294, 0.6214], ["Ga", 0.4964, 0.999, 0.6208], ["Ga", 0.664, 0.3253, 0.6175], ["Ga", 0.8253, 0.6555, 0.6196], ["Ga", 0.8286, 0.159, 0.6183], ["N", 0.1661, 0.6659, 0.6041], ["N", 0.3276, 0.9984, 0.6056], ["N", 0.1668, 0.1672, 0.6028], ["N", 0.3262, 0.4913, 0.6031], ["N", 0.5003, 0.8283, 0.6079], ["N", 0.5015, 0.3324, 0.6037], ["N", 0.6654, 0.6653, 0.6047], ["N", 0.8348, 0.9933, 0.6051], ["N", 0.6648, 0.1604, 0.6038], ["N", 0.8304, 0.4951, 0.6045], ["N", 0.9916, 0.8218, 0.6043], ["N", 0.9925, 0.3301, 0.6039], ["Ga", 0.1668, 0.667, 0.5613], ["Ga", 0.3326, 0.9998, 0.5621], ["Ga", 0.1673, 0.1675, 0.5605], ["Ga", 0.332, 0.4986, 0.5607], ["Ga", 0.5007, 0.8332, 0.5627], ["Ga", 0.5001, 0.3329, 0.561], ["Ga", 0.6674, 0.6676, 0.5615], ["Ga", 0.8332, 0.9987, 0.5617], ["Ga", 0.6665, 0.1658, 0.5613], ["Ga", 0.8331, 0.4997, 0.5614], ["Ga", 0.9987, 0.8311, 0.5614], ["Ga", 0.9987, 0.333, 0.5611], ["N", 0.0, 0.5, 0.5472], ["N", 0.1667, 0.8333, 0.5472], ["N", 0.0, 0.0, 0.5472], ["N", 0.1667, 0.3333, 0.5472], ["N", 0.3333, 0.6667, 0.5472], ["N", 0.3333, 0.1667, 0.5472], ["N", 0.5, 0.5, 0.5472], ["N", 0.6667, 0.8333, 0.5472], ["N", 0.5, 0.0, 0.5472], ["N", 0.6667, 0.3333, 0.5472], ["N", 0.8333, 0.6667, 0.5472], ["N", 0.8333, 0.1667, 0.5472], ["Ga", 0.0, 0.5, 0.504], ["Ga", 0.1667, 0.8333, 0.504], ["Ga", 0.0, 0.0, 0.504], ["Ga", 0.1667, 0.3333, 0.504], ["Ga", 0.3333, 0.6667, 0.504], ["Ga", 0.3333, 0.1667, 0.504], ["Ga", 0.5, 0.5, 0.504], ["Ga", 0.6667, 0.8333, 0.504], ["Ga", 0.5, 0.0, 0.504], ["Ga", 0.6667, 0.3333, 0.504], ["Ga", 0.8333, 0.6667, 0.504], ["Ga", 0.8333, 0.1667, 0.504], ["N", 0.1667, 0.6667, 0.4899], ["N", 0.3333, 1.0, 0.4899], ["N", 0.1667, 0.1667, 0.4899], ["N", 0.3333, 0.5, 0.4899], ["N", 0.5, 0.8333, 0.4899], ["N", 0.5, 0.3333, 0.4899], ["N", 0.6667, 0.6667, 0.4899], ["N", 0.8333, 1.0, 0.4899], ["N", 0.6667, 0.1667, 0.4899], ["N", 0.8333, 0.5, 0.4899], ["N", 0.0, 0.8333, 0.4899], ["N", 1.0, 0.3333, 0.4899], ["Ga", 0.1667, 0.6667, 0.4468], ["Ga", 0.3333, 1.0, 0.4468], ["Ga", 0.1667, 0.1667, 0.4468], ["Ga", 0.3333, 0.5, 0.4468], ["Ga", 0.5, 0.8333, 0.4468], ["Ga", 0.5, 0.3333, 0.4468], ["Ga", 0.6667, 0.6667, 0.4468], ["Ga", 0.8333, 1.0, 0.4468], ["Ga", 0.6667, 0.1667, 0.4468], ["Ga", 0.8333, 0.5, 0.4468], ["Ga", 0.0, 0.8333, 0.4468], ["Ga", 1.0, 0.3333, 0.4468], ["N", 0.0, 0.5, 0.4327], ["N", 0.1667, 0.8333, 0.4327], ["N", 0.0, 0.0, 0.4327], ["N", 0.1667, 0.3333, 0.4327], ["N", 0.3333, 0.6667, 0.4327], ["N", 0.3333, 0.1667, 0.4327], ["N", 0.5, 0.5, 0.4327], ["N", 0.6667, 0.8333, 0.4327], ["N", 0.5, 0.0, 0.4327], ["N", 0.6667, 0.3333, 0.4327], ["N", 0.8333, 0.6667, 0.4327], ["N", 0.8333, 0.1667, 0.4327], ["Ga", 0.0, 0.5, 0.3895], ["Ga", 0.1667, 0.8333, 0.3895], ["Ga", 0.0, 0.0, 0.3895], ["Ga", 0.1667, 0.3333, 0.3895], ["Ga", 0.3333, 0.6667, 0.3895], ["Ga", 0.3333, 0.1667, 0.3895], ["Ga", 0.5, 0.5, 0.3895], ["Ga", 0.6667, 0.8333, 0.3895], ["Ga", 0.5, 0.0, 0.3895], ["Ga", 0.6667, 0.3333, 0.3895], ["Ga", 0.8333, 0.6667, 0.3895], ["Ga", 0.8333, 0.1667, 0.3895], ["N", 0.1667, 0.6667, 0.3754], ["N", 0.3333, 1.0, 0.3754], ["N", 0.1667, 0.1667, 0.3754], ["N", 0.3333, 0.5, 0.3754], ["N", 0.5, 0.8333, 0.3754], ["N", 0.5, 0.3333, 0.3754], ["N", 0.6667, 0.6667, 0.3754], ["N", 0.8333, 1.0, 0.3754], ["N", 0.6667, 0.1667, 0.3754], ["N", 0.8333, 0.5, 0.3754], ["N", 0.0, 0.8333, 0.3754], ["N", 1.0, 0.3333, 0.3754], ["H", 0.3333, 1.0, 0.3529], ["H", 0.1667, 0.1667, 0.3529], ["H", 0.3333, 0.5, 0.3529], ["H", 0.5, 0.8333, 0.3529], ["H", 0.6667, 0.6667, 0.3529], ["H", 0.6667, 0.1667, 0.3529], ["H", 0.8333, 0.5, 0.3529], ["H", 0.0, 0.8333, 0.3529], ["H", 1.0, 0.3333, 0.3529], ["Ga", 0.0047, 0.5055, 0.0015], ["Ga", 0.1644, 0.8331, 0.9989], ["Ga", 0.0049, 0.0028, 0.9997], ["Ga", 0.1729, 0.3368, 0.0001], ["Ga", 0.3391, 0.6732, 0.9973], ["Ga", 0.3354, 0.1696, 0.9994], ["Ga", 0.5063, 0.5046, 0.0018], ["Ga", 0.676, 0.8462, 0.9983], ["Ga", 0.4993, 0.0054, 0.9968], ["Ga", 0.6706, 0.3376, 0.0019], ["Ga", 0.8357, 0.6722, 0.0029], ["Ga", 0.8406, 0.177, 0.0022], ["N", 0.1742, 0.6726, 0.0135], ["N", 0.3319, 0.0007, 0.0125], ["N", 0.1701, 0.1685, 0.0141], ["N", 0.3388, 0.5075, 0.0132], ["N", 0.5051, 0.8408, 0.0117], ["N", 0.5006, 0.3321, 0.0151], ["N", 0.6705, 0.6784, 0.0147], ["N", 0.8411, 0.0082, 0.014], ["N", 0.6664, 0.1675, 0.0141], ["N", 0.8379, 0.5056, 0.0159], ["N", 0.004, 0.8376, 0.0152], ["N", 0.0094, 0.3409, 0.0149], ["Ga", 0.1683, 0.668, 0.0567], ["Ga", 0.3332, 1.0, 0.0562], ["Ga", 0.1671, 0.1665, 0.057], ["Ga", 0.3339, 0.5017, 0.0566], ["Ga", 0.5008, 0.8345, 0.0558], ["Ga", 0.4996, 0.3323, 0.0576], ["Ga", 0.6672, 0.669, 0.0574], ["Ga", 0.8344, 0.0004, 0.057], ["Ga", 0.6655, 0.1659, 0.057], ["Ga", 0.834, 0.5007, 0.0581], ["Ga", 0.0011, 0.8342, 0.0576], ["Ga", 0.0017, 0.3344, 0.0576], ["N", 0.0, 0.5, 0.0714], ["N", 0.1667, 0.8333, 0.0714], ["N", 0.0, 0.0, 0.0714], ["N", 0.1667, 0.3333, 0.0714], ["N", 0.3333, 0.6667, 0.0714], ["N", 0.3333, 0.1667, 0.0714], ["N", 0.5, 0.5, 0.0714], ["N", 0.6667, 0.8333, 0.0714], ["N", 0.5, 0.0, 0.0714], ["N", 0.6667, 0.3333, 0.0714], ["N", 0.8333, 0.6667, 0.0714], ["N", 0.8333, 0.1667, 0.0714], ["Ga", 0.0, 0.5, 0.1145], ["Ga", 0.1667, 0.8333, 0.1145], ["Ga", 0.0, 0.0, 0.1145], ["Ga", 0.1667, 0.3333, 0.1145], ["Ga", 0.3333, 0.6667, 0.1145], ["Ga", 0.3333, 0.1667, 0.1145], ["Ga", 0.5, 0.5, 0.1145], ["Ga", 0.6667, 0.8333, 0.1145], ["Ga", 0.5, 0.0, 0.1145], ["Ga", 0.6667, 0.3333, 0.1145], ["Ga", 0.8333, 0.6667, 0.1145], ["Ga", 0.8333, 0.1667, 0.1145], ["N", 0.1667, 0.6667, 0.1286], ["N", 0.3333, 1.0, 0.1286], ["N", 0.1667, 0.1667, 0.1286], ["N", 0.3333, 0.5, 0.1286], ["N", 0.5, 0.8333, 0.1286], ["N", 0.5, 0.3333, 0.1286], ["N", 0.6667, 0.6667, 0.1286], ["N", 0.8333, 1.0, 0.1286], ["N", 0.6667, 0.1667, 0.1286], ["N", 0.8333, 0.5, 0.1286], ["N", 0.0, 0.8333, 0.1286], ["N", 1.0, 0.3333, 0.1286], ["Ga", 0.1667, 0.6667, 0.1718], ["Ga", 0.3333, 1.0, 0.1718], ["Ga", 0.1667, 0.1667, 0.1718], ["Ga", 0.3333, 0.5, 0.1718], ["Ga", 0.5, 0.8333, 0.1718], ["Ga", 0.5, 0.3333, 0.1718], ["Ga", 0.6667, 0.6667, 0.1718], ["Ga", 0.8333, 1.0, 0.1718], ["Ga", 0.6667, 0.1667, 0.1718], ["Ga", 0.8333, 0.5, 0.1718], ["Ga", 0.0, 0.8333, 0.1718], ["Ga", 1.0, 0.3333, 0.1718], ["N", 0.0, 0.5, 0.1859], ["N", 0.1667, 0.8333, 0.1859], ["N", 0.0, 0.0, 0.1859], ["N", 0.1667, 0.3333, 0.1859], ["N", 0.3333, 0.6667, 0.1859], ["N", 0.3333, 0.1667, 0.1859], ["N", 0.5, 0.5, 0.1859], ["N", 0.6667, 0.8333, 0.1859], ["N", 0.5, 0.0, 0.1859], ["N", 0.6667, 0.3333, 0.1859], ["N", 0.8333, 0.6667, 0.1859], ["N", 0.8333, 0.1667, 0.1859], ["Ga", 0.0, 0.5, 0.229], ["Ga", 0.1667, 0.8333, 0.229], ["Ga", 0.0, 0.0, 0.229], ["Ga", 0.1667, 0.3333, 0.229], ["Ga", 0.3333, 0.6667, 0.229], ["Ga", 0.3333, 0.1667, 0.229], ["Ga", 0.5, 0.5, 0.229], ["Ga", 0.6667, 0.8333, 0.229], ["Ga", 0.5, 0.0, 0.229], ["Ga", 0.6667, 0.3333, 0.229], ["Ga", 0.8333, 0.6667, 0.229], ["Ga", 0.8333, 0.1667, 0.229], ["N", 0.1667, 0.6667, 0.2431], ["N", 0.3333, 1.0, 0.2431], ["N", 0.1667, 0.1667, 0.2431], ["N", 0.3333, 0.5, 0.2431], ["N", 0.5, 0.8333, 0.2431], ["N", 0.5, 0.3333, 0.2431], ["N", 0.6667, 0.6667, 0.2431], ["N", 0.8333, 1.0, 0.2431], ["N", 0.6667, 0.1667, 0.2431], ["N", 0.8333, 0.5, 0.2431], ["N", 0.0, 0.8333, 0.2431], ["N", 1.0, 0.3333, 0.2431], ["H", 0.3333, 1.0, 0.2656], ["H", 0.1667, 0.1667, 0.2656], ["H", 0.3333, 0.5, 0.2656], ["H", 0.5, 0.8333, 0.2656], ["H", 0.6667, 0.6667, 0.2656], ["H", 0.6667, 0.1667, 0.2656], ["H", 0.8333, 0.5, 0.2656], ["H", 0.0, 0.8333, 0.2656], ["H", 1.0, 0.3333, 0.2656], ["O", 0.7949, 0.6544, 0.8734], ["O", 0.1792, 0.1202, 0.8583], ["O", 0.103, 0.3129, 0.6582], ["Be", 0.3811, 0.52, 0.7185], ["O", 0.1203, 0.6836, 0.9127], ["O", 0.8326, 0.676, 0.9619], ["O", 0.6778, 0.6743, 0.7099], ["Be", 0.3885, 0.3664, 0.6717], ["Be", 0.3619, 0.1416, 0.7761], ["Be", 0.0077, 0.9936, 0.7149], ["O", 0.3756, 0.498, 0.7505], ["O", 0.4433, 0.6637, 0.7016], ["O", 0.0513, 0.631, 0.8197], ["Be", 0.4453, 0.7967, 0.7147], ["Be", 0.3209, 0.9874, 0.8757], ["Be", 0.5218, 0.4995, 0.9316], ["O", 0.2851, 0.8137, 0.7919], ["O", 0.8443, 0.2032, 0.962], ["Be", 0.6707, 0.9918, 0.7697], ["Si", 0.6922, 0.5618, 0.7304], ["O", 0.4773, 0.02, 0.9567], ["Be", 0.6674, 0.0566, 0.7202], ["Be", 0.0879, 0.6435, 0.9455], ["Be", 0.5097, 0.7068, 0.8282], ["Be", 0.5994, 0.1681, 0.6739], ["Be", 0.8885, 0.6948, 0.7744], ["O", 0.556, 0.4934, 0.9649], ["Be", 0.0073, 0.9065, 0.7781], ["Be", 0.9768, 0.1843, 0.6734], ["O", 0.0737, 0.6716, 0.709], ["O", 0.5476, 0.69, 0.7932], ["Be", 0.0663, 0.3643, 0.8737], ["O", 0.1495, 0.1517, 0.9156], ["O", 0.8461, 0.2388, 0.7918], ["Be", 0.9767, 0.73, 0.7175], ["O", 0.6134, 0.1141, 0.8241], ["O", 0.0247, 0.5145, 0.6594], ["Be", 0.7129, 0.5161, 0.8901], ["Be", 0.8018, 0.9909, 0.6768], ["Be", 0.7088, 0.7964, 0.8], ["O", 0.2634, 0.8978, 0.8452], ["Si", 0.4151, 0.7073, 0.9253], ["Be", 0.1115, 0.5472, 0.8337], ["Be", 0.1246, 0.4633, 0.7795], ["O", 0.6335, 0.3786, 0.8727], ["Be", 0.6192, 0.9683, 0.8301], ["Be", 0.3418, 0.8395, 0.8256], ["O", 0.3878, 0.3753, 0.9175], ["Be", 0.0785, 0.6599, 0.6749], ["Be", 0.3054, 0.4757, 0.821], ["O", 0.6706, 0.4316, 0.7086], ["Be", 0.5503, 0.0265, 0.9266], ["O", 0.9584, 0.124, 0.8301], ["Be", 0.1506, 0.8361, 0.9186], ["O", 0.0452, 0.9945, 0.7485], ["Be", 0.5349, 0.2351, 0.8857], ["O", 0.8583, 0.6302, 0.7382], ["O", 0.1766, 0.044, 0.703], ["O", 0.6626, 0.3217, 0.6584], ["Be", 0.1947, 0.2198, 0.8833], ["O", 0.838, 0.796, 0.7853], ["O", 0.0925, 0.5116, 0.8664], ["Be", 0.3945, 0.0855, 0.9359], ["Be", 0.1336, 0.4657, 0.6624], ["O", 0.1187, 0.331, 0.7656], ["Be", 0.7913, 0.7351, 0.681], ["O", 0.3655, 0.1043, 0.8084], ["Be", 0.673, 0.3364, 0.9286], ["O", 0.611, 0.5151, 0.7618], ["Be", 0.0768, 0.8972, 0.6757], ["Be", 0.3859, 0.5534, 0.6736], ["Be", 0.1591, 0.6668, 0.7349], ["O", 0.3272, 0.1655, 0.9566], ["O", 0.4745, 0.8344, 0.8319], ["Be", 0.8452, 0.241, 0.7559], ["O", 0.7264, 0.9681, 0.7998], ["O", 0.2955, 0.218, 0.7578], ["O", 0.6474, 0.1742, 0.7063], ["O", 0.7146, 0.0799, 0.9161], ["O", 0.7192, 0.8303, 0.6659], ["O", 0.2025, 0.324, 0.9611], ["O", 0.0513, 0.7859, 0.7727], ["Be", 0.4928, 0.5521, 0.7776], ["O", 0.5284, 0.9722, 0.7645], ["Be", 0.6925, 0.4211, 0.843], ["O", 0.3198, 0.0167, 0.7533], ["O", 0.2837, 0.5879, 0.6567], ["Si", 0.3649, 0.9016, 0.7621], ["O", 0.3071, 0.6085, 0.8994], ["Si", 0.2713, 0.3462, 0.7674], ["O", 0.0792, 0.0102, 0.6538], ["Be", 0.0526, 0.0035, 0.9279], ["O", 0.321, 0.7827, 0.7348], ["O", 0.6779, 0.7603, 0.8385], ["Si", 0.0387, 0.0343, 0.8399], ["Be", 0.4708, 0.1153, 0.8318], ["O", 0.5054, 0.0323, 0.6591], ["O", 0.3218, 0.4101, 0.6955], ["O", 0.7083, 0.9027, 0.9574], ["O", 0.1988, 0.356, 0.8752], ["O", 0.334, 0.6898, 0.9561], ["O", 0.2879, 0.9718, 0.9098], ["O", 0.5015, 0.8686, 0.9115], ["O", 0.1243, 0.7997, 0.6593], ["O", 0.1769, 0.4905, 0.8117], ["O", 0.8181, 0.3524, 0.9172], ["Be", 0.6604, 0.9444, 0.8954], ["O", 0.7207, 0.3776, 0.9628], ["Be", 0.82, 0.2314, 0.9035], ["Si", 0.2713, 0.2633, 0.9391], ["O", 0.922, 0.2366, 0.8797], ["Be", 0.7682, 0.0603, 0.9471], ["Be", 0.2035, 0.1162, 0.6734], ["Be", 0.7166, 0.3185, 0.7198], ["Be", 0.7061, 0.4609, 0.6737], ["Be", 0.9154, 0.5098, 0.7563], ["O", 0.3587, 0.4078, 0.7983], ["Be", 0.9703, 0.8058, 0.9509], ["Be", 0.167, 0.6094, 0.8923], ["O", 0.6768, 0.5214, 0.8227], ["Be", 0.8944, 0.8039, 0.8874], ["O", 0.9216, 0.9183, 0.8617], ["O", 0.4485, 0.1216, 0.8645], ["O", 0.5333, 0.6585, 0.9285], ["Be", 0.2296, 0.9901, 0.823], ["O", 0.1113, 0.7913, 0.9585], ["O", 0.9443, 0.8225, 0.6969], ["Be", 0.8995, 0.5317, 0.8153], ["Si", 0.7191, 0.2572, 0.8067], ["O", 0.7859, 0.6129, 0.6607], ["Be", 0.7145, 0.6451, 0.8436], ["Be", 0.8633, 0.1094, 0.8033], ["O", 0.8402, 0.3644, 0.7411], ["O", 0.6021, 0.9029, 0.7089], ["O", 0.3998, 0.568, 0.8458], ["O", 0.7732, 0.0916, 0.7458], ["O", 0.8051, 0.3842, 0.8309], ["Be", 0.865, 0.1199, 0.8582], ["O", 0.8294, 0.1234, 0.6581], ["O", 0.0046, 0.9647, 0.9599], ["Be", 0.8632, 0.3627, 0.9504], ["O", 0.0849, 0.5678, 0.762], ["Be", 0.3202, 0.5113, 0.8747], ["O", 0.6658, 0.4882, 0.9214], ["Be", 0.2041, 0.0618, 0.7384], ["Be", 0.7548, 0.8687, 0.8637], ["Be", 0.1172, 0.7145, 0.7901], ["O", 0.8448, 0.5369, 0.7846], ["Be", 0.6772, 0.7983, 0.9307], ["O", 0.9362, 0.0646, 0.6965], ["Be", 0.675, 0.4634, 0.7893], ["O", 0.0858, 0.9783, 0.8116], ["O", 0.4849, 0.5082, 0.6563], ["Be", 0.7085, 0.524, 0.9544], ["O", 0.3367, 0.2232, 0.658], ["O", 0.5394, 0.1908, 0.9178], ["Be", 0.6115, 0.7697, 0.6975], ["O", 0.6245, 0.2992, 0.7874], ["O", 0.0042, 0.5003, 0.9608], ["O", 0.7402, 0.8549, 0.8999], ["O", 0.0029, 0.852, 0.9141], ["O", 0.7152, 0.9935, 0.8603]]}, "definitions": "The barrier for holes is the channel's valence edge less the insulator's, and that for electrons is the insulator's conduction edge less the channel's. By our own rule, the glass's valence edge passes over one filled level for every 20 anions, which in oxides usually puts it 0.2 to 0.7 eV under the highest, and with nitrogen can put it further. Its conduction edge passes over up to as many empty levels that are spread over fewer than ten atoms.", "run_times": ["r²SCAN and HSE06 on the channel's crystal (4 atoms): 11 s on 16 vCPUs (Intel Xeon).", "melt, quench and vibrations of the glass with PET-MAD, 6 runs (145 atoms): 2,583 to 5,007 s each on 4 vCPUs (AMD EPYC).", "r²SCAN relaxation of the glass in the DFT code, 6 runs (145 atoms): 66 to 202 s each on 16 vCPUs (AMD EPYC).", "levels of the glass in the DFT code, once with HSE06 and twice with dielectric-dependent PBE0, 6 runs (145 atoms): 202 to 421 s each on 16 vCPUs (AMD EPYC, Intel Xeon).", "melt and quench of the insulator on the channel with PET-MAD, 10 runs (330 atoms): 1,390 to 1,966 s each on 16 vCPUs (AMD EPYC).", "r²SCAN relaxation of the stack in the DFT code, 10 runs (420 atoms): 330 to 718 s each on 16 vCPUs (AMD EPYC, Intel Xeon)."]}